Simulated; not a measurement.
{"formula": "CaCd", "space_group": "Pm-3m", "property": "relaxed structure and formation energy", "method": {"name": "r²SCAN", "program": "dft", "known_error": "On alloys and other crystals with few anions or none in our tests, it missed measured formation enthalpies by 0.05 eV per atom and volumes by 1.5% on average. Its competing phases and elements may have used one too. Put on one zero, their energies agreed within 0.13 meV per atom in nine of ten, but about one magnetic run in fifty ended in another state."}, "notes": ["A learned potential took the relaxation's first steps, and DFT finished it. No distortion of lower symmetry was looked for, except any that an order of spins or orbitals brings, so the crystal may be unstable against one.", "The hull is built from a list of measured and predicted phases of these elements, in the same method. Most of those were relaxed by a learned potential and then loosely by DFT, which in a few left the potential's cell as it was.", "The states at the Fermi level are averaged over about 0.1 eV.", "The formation energy is relative to fcc Ca and hcp Cd."], "caution": "Some of these results are doubtful; see the notes after them.", "values": {"formation_energy_eV_per_atom": -0.374, "energy_above_hull_meV_per_atom": 0, "cohesive_energy_eV_per_atom": 1.95, "band_gap_eV": 0.0, "states_at_fermi_level_per_eV_per_atom": 0.59, "unenhanced_sommerfeld_coefficient_mJ_per_K2_per_mol_of_atoms": 1.39, "density_g_per_cm3": 4.55, "volume_Å3_per_atom": 27.82, "magnetic_order": "none", "dimensions_of_bonding": 3, "is_polar": false, "nearest_neighbours_Å": {"Ca–Cd": 3.31}, "neighbours": {"Ca": "8 Cd at 3.31 Å and 6 Ca at 3.82 Å", "Cd": "8 Ca at 3.31 Å [cube]"}, "shortest_distances_of_other_pairs_Å": {"Cd–Cd": 3.82}, "lowest_mixture_of_other_formulas": [{"formula": "Ca3Cd2", "space_group": "P4_2/mnm", "share_of_atoms": 0.625, "formation_energy_eV_per_atom": -0.31, "structure_is_from": "the Materials Project"}, {"formula": "CaCd2", "space_group": "P6_3/mmc", "share_of_atoms": 0.375, "formation_energy_eV_per_atom": -0.372, "structure_is_from": "the Materials Project"}], "energy_above_that_mixture_meV_per_atom": -41}, "structure": {"cell": {"a": 3.818}, "sites": [["Ca", "1a", 0, 0, 0], ["Cd", "1b", 0.5, 0.5, 0.5]], "relaxed_in": "r²SCAN", "before_relaxation": {"source": "a calculated one from the Materials Project", "space_group": "Pm-3m", "cell": {"a": 3.809}, "sites": [["Ca", "1a", 0, 0, 0], ["Cd", "1b", 0.5, 0.5, 0.5]]}}, "notes_on_the_results": {"notes": ["Learned potentials relaxed some other structures of this formula and put them higher, and DFT didn't calculate them, so one may still be lower. The nearest is in space group Cmcm, and is estimated to lie about 40 meV per atom higher.", "The relaxed crystal is itself among the listed phases, one from the Materials Project, and the Materials Project or the COD lists a sample in its space group.", "No lower state came from starting with parallel or opposed spins."]}, "run_times": {"relaxation_and_ground_state": ["r²SCAN single point, 9 runs: from 5 s (2 atoms, 256 k-points, spin-polarised) to 9 s (4 atoms, 512 k-points, spin-polarised, light settings) on 4 vCPUs (AMD EPYC), summing to 54 s.", "r²SCAN relaxation, 2 runs (2 atoms, 4 steps): 7 s (13×13×13 k-mesh) and 10 s (4,000 k-points) on 4 vCPUs (AMD EPYC).", "r²SCAN single point with band energies (2 atoms, 864 k-points, bands at 140 k-points): 6 s on 4 vCPUs (AMD EPYC).", "Together these used 5.1 vCPU-minutes."]}}